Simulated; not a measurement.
{"formula": "Sr2SnO4", "space_group": "Cmce", "property": "point defect", "of": {"defect": "F on O's site", "site": ["O", "8f", 0, 0.1628, 0.0466]}, "method": {"name": "HSE06 supercell at one k-point, with the atoms held where r²SCAN left them after a search in PBEsol, and corrected for its size", "program": "VASP 6.6.1, with our DFT code for the band gap and the permittivities, and pydefect 0.10.1 for the correction", "known_error": "Twenty donors' levels were 0.13 eV from measured ones on average, but the eight deeper than 0.1 eV were 0.3 off and the worst 1.2."}, "notes": ["Charges from +1 to −1 were calculated, in a supercell of 84 atoms whose images lie 11.6 Å apart. There, at one mean-value k-point, away from Γ, VASP relaxed eleven defect structures with PBEsol, and then, with r²SCAN, the best at each charge that the defect held. A relaxation stops, often at its first step in the second functional, once it is predicted to gain under 4 meV more in the first or 8 meV in the second, and that gain is counted. One that runs out of steps may have up to 50 meV left. The size correction (after Kumagai and Oba) uses a static permittivity of 11 to 28 by axis. Of two sites it is on the one that is lowest at a charge of +1, by 0.62 eV in PBEsol. Its other charges were started only there, and on another site its levels may differ.", "VASP then ran HSE06 on three of the defect's structures and on the perfect cell, with the atoms held. Those are the states that were stable in r²SCAN or might become so, and the hybrid hasn't tested any other charge. The valence-band top is the perfect cell's highest level, moved by r²SCAN's step from its k-point to the true top, and the gap of 4.6 eV is HSE06's by our DFT code. These values leave out spin–orbit coupling, which hardly changes the ground state's gap.", "Only the nearest neighbours are listed, so longer bonds may be left out.", "The remaining notes are on the crystal's structure and ground state.", "The gap in r²SCAN is typically 20 to 30% too narrow, by our tests."], "caution": "Some of these results are doubtful; see the notes after them.", "structure": {"cell": {"a": 5.719, "b": 12.534, "c": 5.806}, "sites": [["Sr", "8f", 0, 0.1469, 0.4873], ["Sn", "4a", 0, 0, 0], ["O", "8e", 0.25, 0.4834, 0.25], ["O", "8f", 0, 0.1628, 0.0466]], "relaxed_in": "r²SCAN", "starting_structure": "a calculated one from the Materials Project"}, "values": {"host_band_gap_eV": 4.61, "stable_charges": null, "transition_levels": [{"charges": "+1/-1", "above_valence_band_eV": null, "below_conduction_band_eV": null}]}, "ground_state": {"method": "r²SCAN", "program": "our DFT code", "energy_above_hull_meV_per_atom": 0, "magnetic_order": "none"}, "notes_on_the_results": {"notes": ["As the Fermi level rises through the gap, the defect's charge seems to go from +1 to −1. (+1/−1) isn't settled: at a charge of 0, the study in r²SCAN, with self-interaction taken out, traps its electron, and the hybrid binds it less than that study does, and by under 0.6 eV if at all, on a structure from that study. Whatever that state's energy, the charges +1 and −1 cross 4.04 eV above the valence-band top and 0.56 eV below the conduction-band bottom, so the donor level is at least that deep. The charge of −1 may not be stable at all, since the state at a charge of 0 may lie lower.", "Counting from the valence-band top, the study from r²SCAN's energies, in the same gap, has (+1/0) at 4.03 eV; (0/−1) unsettled at 4.04 eV. That study's energy at a charge of 0 isn't plain r²SCAN's, whose self-interaction tends to spread a carrier. The trapped electron's energy is taken from its orbital, as calculated in the same structure without that carrier. Not all of that study's levels are settled.", "At a charge of +1, it has 1 Sn at 2.27 Å and 4 Sr at 2.43 to 3.12 Å, where O had 1 Sn at 2.06 Å and 4 Sr at 2.41 to 2.87 Å. At a charge of −1, it has 4 Sr at 2.36 to 2.58 Å and 3 O at 2.73 to 2.79 Å, where O had 1 Sn at 2.06 Å and 4 Sr at 2.41 to 2.87 Å (of which 1 Sr is now 4.64 Å away and 1 Sn is now 3.35 Å away), and lies 1.9 Å off the site.", "With self-interaction taken out, the study in r²SCAN traps an electron 0.57 eV from the conduction-band bottom, at a charge of 0. Methods can differ by half an eV or more on such a carrier, even on one structure.", "These further numbers aren't settled. A state at a charge of 0 isn't counted, since a carrier is bound less than in r²SCAN with its self-interaction taken out. If it is counted, then by HSE06's own states, at +1, 0 and −1, the metastable (+1/0) lies 0.02 eV below the conduction-band bottom.", "HSE06 often makes so wide a gap too narrow, by a few tenths of an eV or, in the widest, by over 2 eV, so levels may lie further from one edge or both than is given, and one just inside the true gap may be missed.", "Another form of this crystal is 1 meV per atom lower, so this one may be unstable to a distortion that this supercell can't hold."]}, "run_times": {"this_property": ["Our DFT code, r²SCAN single point (14 atoms, 48 k-points): 7 s on 4 vCPUs (AMD EPYC).", "Our DFT code, HSE06 single point with band energies (14 atoms, 36 k-points, bands at 1 k-point): 25 s on 16 vCPUs (AMD EPYC).", "Our DFT code, r²SCAN single point with band energies (14 atoms, 90 k-points, bands at 4 k-points): 12 s on 4 vCPUs (AMD EPYC).", "Our DFT code, r²SCAN DFPT Γ-point phonons, permittivity and Born charges with their ground state (14 atoms, 48 k-points, further k-points of its own for the field's response): 28 s on 16 vCPUs (AMD EPYC).", "pydefect, finite-size charge corrections, 15 runs: 1 to 3 s each on 4 vCPUs (AMD EPYC), summing to 35 s.", "Its runs, timed or not, include those on the perfect crystal, and the semilocal search for the defect's structures."]}}